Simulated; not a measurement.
{"reaction": "SnCl2(OiPr)2 → SnCl2(OiPr) + OiPr", "what": "Loss of OiPr from dichlorodiisopropoxotin as a radical, in the gas", "ligands": {"OiPr": "isopropoxo"}, "about": "Each species is calculated as one uncharged molecule in vacuum, in its lowest form found, whatever its form in a real solid, liquid or vapour. Molecules are chosen to fill series, and some have never been made.", "series": ["Loss of OiPr from MCl2(OiPr)2 as a radical, in the gas", "Loss of X from SnCl2X2 as a radical, in the gas", "Loss of OiPr from Sn(OiPr)ₙCl₄₋ₙ as a radical, in the gas"], "method": {"program": "The DFT code, in Gaussian basis sets, with all electrons and scalar relativity (X2C).", "structures": "Shapes, conformers and spins were searched with the learned potential OrbMol-v2. The lowest few of each spin were then relaxed in PBE0-D3(BJ), which also gave the harmonic vibrations. That used x2c-TZVPPall on C and H, and the energies' basis on other atoms.", "energies": "Single points on those structures, each with a search for lower electronic states, in x2c-TZVPPall (quadruple zeta from K on) with added diffuse functions, and with no counterpoise correction. Open shells are unrestricted, and so is a singlet where that lowers it. Each species has the spin that is lowest in ωB97M-V, which is the main method. ωB97M(2) is a double hybrid.", "CCSD(T)": "On restricted Hartree–Fock orbitals, in x2c-TZVPPall, plus MP2's change on going to x2c-QZVPPall with added diffuse functions. Hf to Hg instead have cc-pwCVTZ-PP and cc-pwCVQZ-PP, with core potentials. The valence is correlated, with any shells just under it, and the rest is frozen. It isn't extrapolated to a complete basis.", "thermal_terms": "An ideal gas at 1 bar, of rigid rotors with PBE0-D3(BJ)'s unscaled harmonic vibrations. The entropy of modes under about 100 cm⁻¹ is damped by Grimme's formula. Only one conformer counts, so entropies and free energies of floppy molecules are rough. All the methods share these terms, and the spin–orbit shift.", "charges_and_bond_orders": "Intrinsic charges and spin populations come from the DFT code's own form of intrinsic atomic orbitals, and bond orders are Wiberg–Mayer indices in similar orbitals.", "spin_orbit_coupling": "Its shift is that of self-consistent two-component PBE0, in a triple-zeta basis with spin–orbit core potentials on heavy atoms. A light degenerate radical has its first-order lowering instead, and a free F, Cl or Br atom has its hydride's shift plus that lowering (an atom's from the DFT code's built-in PBE atom)."}, "check_against_measurements": "This reaction counts as unchecked, as the check had too few cases like it. On 36 measured main-group bond enthalpies (nearly all to H, halogens or alkyls, and none of them to Ga or In), ωB97M-V is off by a mean of 10 kJ/mol (3.1%), and passes the marks that were set beforehand.", "check_of_the_search": "Of 139 random reactions that were searched again, with 2.5 times the effort and other random starts, 0 of 263 species and 2 of 32 saddles came out over 4 kJ/mol lower. The largest fall in a barrier was 41 kJ/mol (13%). The reaction enthalpies moved by a mean of 0.1 kJ/mol (0.04%). That leaves out 1 whose repeat hadn't ended.", "products_less_reactants": {"enthalpy_at_298_K_kJ_per_mol": {"ωB97M-V": 310.8, "PBE0-D3(BJ)": 290.5, "r²SCAN-D4": 283.8, "ωB97M(2)": 322.7, "CCSD(T)": 325.1}, "agreement": "The 5 values agree on its sign. They span 41 kJ/mol, or 13% of ωB97M-V's.", "its_parts_kJ_per_mol": {"ωB97M-V electronic energy": 321.8, "spin–orbit shift": -0.2, "PBE0-D3(BJ) zero-point energy": -11.5, "heating to 298 K": 0.6}, "PBE0-D3(BJ)_entropy_at_298_K_J_per_mol_K": 208, "ωB97M-V_Gibbs_energy_at_1_bar_kJ_per_mol": {"298 K": 249, "500 K": 204, "700 K": 160}, "D3(BJ)_dispersion's_part_of_PBE0's_value_kJ_per_mol": 16.0}, "the_broken_bond_in_PBE0-D3(BJ)": {"ligand": "OiPr", "distances_Å": {"Sn–O": 1.93}, "bond_order": 0.78, "relaxed_force_constant_N_per_m": 353, "ligand's_intrinsic_charge_e": -0.41, "ligand's_Bader_charge_e": -0.57, "electronic_energy_to_part_the_unrelaxed_fragments_kJ_per_mol": 317, "their_relaxation_afterwards_kJ_per_mol": {"the rest": -10, "the ligand": -7}}, "ceilings_on_the_rate": {"method": "A rough ceiling, as no path was searched: the equilibrium constant, times the rate at which the two products would rejoin if every collision of hard spheres 5 Å across did so, and at most kT/h. A barrier to rejoining, a change of spin or the need to line up makes the real rate lower, perhaps by powers of ten. It's the forward rate alone, in the high-pressure limit, so a small molecule at a reactor's pressure can be far slower, and a surface far faster. The rates aren't checked against measurements, and an error of 10 kJ/mol changes one 8-fold at 300 °C. The methods share their entropies, whose error can be tenfold too, and isn't in the spread.", "200 °C": {"log10_of_the_rate_per_s": {"ωB97M-V": -13.5, "PBE0-D3(BJ)": -11.2, "r²SCAN-D4": -10.5, "ωB97M(2)": -14.8, "CCSD(T)": -15.1}, "spread_across_methods_in_powers_of_ten": 4.6, "in_ωB97M-V": {"set_by": "the products' parting", "ΔH_kJ_per_mol": 309, "log10_of_the_prefactor_of_exp(−ΔH/RT)_per_s": 20.7}}, "300 °C": {"log10_of_the_rate_per_s": {"ωB97M-V": -7.5, "PBE0-D3(BJ)": -5.6, "r²SCAN-D4": -5.0, "ωB97M(2)": -8.6, "CCSD(T)": -8.8}, "spread_across_methods_in_powers_of_ten": 3.8, "in_ωB97M-V": {"set_by": "the products' parting", "ΔH_kJ_per_mol": 308, "log10_of_the_prefactor_of_exp(−ΔH/RT)_per_s": 20.6}}, "400 °C": {"log10_of_the_rate_per_s": {"ωB97M-V": -3.2, "PBE0-D3(BJ)": -1.7, "r²SCAN-D4": -1.2, "ωB97M(2)": -4.2, "CCSD(T)": -4.4}, "spread_across_methods_in_powers_of_ten": 3.2, "in_ωB97M-V": {"set_by": "the products' parting", "ΔH_kJ_per_mol": 307, "log10_of_the_prefactor_of_exp(−ΔH/RT)_per_s": 20.6}}}, "species": [{"species": "SnCl2(OiPr)2", "name": "dichlorodiisopropoxotin", "formula": "C6H14Cl2O2Sn", "spin": "singlet", "starts_relaxed": {"by the learned potential": 32, "by DFT, until clearly higher": 3}, "in_PBE0-D3(BJ)": {"bonds_to_the_centre": [{"ligand": "Cl", "count": 2, "distances_Å": {"Sn–Cl": 2.315}, "bond_order": 0.8, "relaxed_force_constant_N_per_m": 224, "ligand's_intrinsic_charge_e": -0.38}, {"ligand": "OiPr", "count": 2, "distances_Å": {"Sn–O": 1.93}, "bond_order": 0.78, "relaxed_force_constant_N_per_m": 353, "ligand's_intrinsic_charge_e": -0.41}], "angles_degrees": {"Cl–Sn–Cl": [108], "Cl–Sn–O": [109, 113], "O–Sn–O": [106]}, "centre's_charge_e": {"intrinsic": 1.56, "Bader": 2.27}, "dipole_moment_D": 0.18, "highest_filled_level_eV": -8.29, "orbital_gap_eV": 6.17, "zero_point_energy_kJ_per_mol": 521.3, "entropy_at_298_K_J_per_mol_K": 536, "strongest_harmonic_infrared_bands_[cm⁻¹,km/mol]": [[381, 68], [989, 233], [1140, 252], [3111, 67], [3136, 68]], "atoms_Å": "Sn 0.000 0.000 0.000; Cl -0.357 1.977 1.149; Cl -1.680 -1.483 0.581; C -0.411 1.486 -3.925; C -0.762 1.426 -2.454; C -2.238 1.178 -2.226; O 0.034 0.380 -1.892; H -0.685 0.550 -4.415; H -0.948 2.303 -4.410; H 0.659 1.645 -4.057; H -0.483 2.378 -1.983; H -2.485 1.177 -1.160; H -2.531 0.215 -2.648; H -2.837 1.962 -2.693; C 1.531 -1.000 2.829; C 1.860 -1.690 1.522; C 3.290 -2.183 1.478; O 1.707 -0.801 0.412; H 2.161 -0.118 2.962; H 0.484 -0.684 2.864; H 1.692 -1.675 3.671; H 1.185 -2.544 1.390; H 3.501 -2.656 0.519; H 3.464 -2.910 2.273; H 3.980 -1.348 1.611"}}, {"species": "SnCl2(OiPr)", "name": "dichloro(isopropoxo)tin", "formula": "C3H7Cl2OSn", "spin": "doublet", "⟨S²⟩_in_ωB97M-V": 0.756, "starts_relaxed": {"by the learned potential": 32, "by DFT, until clearly higher": 3}, "in_PBE0-D3(BJ)": {"bonds_to_the_centre": [{"ligand": "Cl", "count": 1, "distances_Å": {"Sn–Cl": 2.336}, "bond_order": 0.89, "relaxed_force_constant_N_per_m": 201, "ligand's_intrinsic_charge_e": -0.35}, {"ligand": "Cl", "count": 1, "distances_Å": {"Sn–Cl": 2.354}, "bond_order": 0.84, "relaxed_force_constant_N_per_m": 190, "ligand's_intrinsic_charge_e": -0.37}, {"ligand": "OiPr", "count": 1, "distances_Å": {"Sn–O": 1.966}, "bond_order": 0.82, "relaxed_force_constant_N_per_m": 276, "ligand's_intrinsic_charge_e": -0.37}], "angles_degrees": {"Cl–Sn–Cl": [109], "Cl–Sn–O": [104, 106]}, "centre's_charge_e": {"intrinsic": 1.09, "Bader": 1.64}, "centre's_intrinsic_spin_population": 0.55, "dipole_moment_D": 3.0, "highest_filled_level_eV": -7.24, "orbital_gap_eV": 2.66, "zero_point_energy_kJ_per_mol": 261.8, "entropy_at_298_K_J_per_mol_K": 444, "strongest_harmonic_infrared_bands_[cm⁻¹,km/mol]": [[341, 44], [359, 74], [978, 49], [1142, 93], [3108, 36]], "atoms_Å": "Sn 0.000 0.000 0.000; Cl -2.144 0.822 -0.433; Cl -0.027 -1.110 2.075; C 2.634 3.060 1.298; C 2.265 1.611 1.055; C 3.369 0.852 0.345; O 1.073 1.624 0.279; H 1.817 3.584 1.794; H 3.523 3.122 1.928; H 2.841 3.561 0.350; H 2.063 1.129 2.021; H 4.293 0.880 0.925; H 3.097 -0.199 0.210; H 3.558 1.290 -0.636"}}, {"species": "OiPr", "name": "isopropoxyl radical", "formula": "C3H7O", "smiles": "CC(C)[O]", "spin": "doublet", "⟨S²⟩_in_ωB97M-V": 0.754}], "run_times": ["search over shapes, conformers and spins, with the learned potential OrbMol-v2, 3 runs (11 to 25 atoms): 14 to 200 s each on 4 vCPUs (AMD EPYC).", "PBE0-D3(BJ) relaxations and vibrations, in the DFT code (25 atoms): 394 s on 16 vCPUs (AMD EPYC).", "single points in four functionals, with PBE0's charges and bond orders, in the DFT code (25 atoms): 185 s on 16 vCPUs (AMD EPYC).", "PBE0-D3(BJ) relaxations and vibrations, in the DFT code (14 atoms): 541 s on 8 vCPUs (AMD EPYC).", "single points in four functionals, with PBE0's charges and bond orders, in the DFT code (14 atoms): 87 s on 8 vCPUs (AMD EPYC).", "PBE0-D3(BJ) relaxations and vibrations, in the DFT code (11 atoms): 35 s on 4 vCPUs (AMD EPYC).", "single points in four functionals, with PBE0's charges and bond orders, in the DFT code (11 atoms): 49 s on 4 vCPUs (AMD EPYC).", "PBE0 single points without and with spin–orbit coupling, in the DFT code (25 atoms): 34 s on 8 vCPUs (AMD EPYC).", "CCSD(T) in a triple-zeta basis, and MP2 in a quadruple-zeta one, in the DFT code (25 atoms): 44 s on one H200.", "PBE0 single points without and with spin–orbit coupling, in the DFT code, 2 runs (11 to 14 atoms): 33 to 102 s each on 4 vCPUs (AMD EPYC).", "CCSD(T) in a triple-zeta basis, and MP2 in a quadruple-zeta one, in the DFT code, in which at least one calculation stopped for want of memory (14 atoms): 120 s on 16 vCPUs (AMD EPYC).", "CCSD(T) in a triple-zeta basis, and MP2 in a quadruple-zeta one, in the DFT code (14 atoms): 544 s on 32 vCPUs (AMD EPYC).", "CCSD(T) in a triple-zeta basis, and MP2 in a quadruple-zeta one, in the DFT code (11 atoms): 95 s on 8 vCPUs (AMD EPYC).", "PBE0-D3(BJ) single points of the two unrelaxed fragments, in the DFT code (14 atoms): 14 s on 8 vCPUs (AMD EPYC)."]}